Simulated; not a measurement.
{"formula": "Y5Ru2O12", "space_group": "C2/m", "property": "vacancy", "of": {"defect": "Y vacancy", "site": ["Y", "4i", 0.3103, 0, 0.6714], "charge": 0}, "method": {"name": "r²SCAN supercell, relaxed in a fixed cell", "program": "dft", "known_error": "In 25 pure metals the vacancy's energy was 0.3 eV from the measured one on average and up to 1.1 eV off, and five vacancies other than O's in compounds with a gap were 0.2 to 1.1 eV too low; no alloy or metallic compound was checked, and of magnetic compounds only two oxides, whose O vacancies were 0.3 and 0.9 eV too high."}, "notes": ["It is in an antiferromagnetic supercell of 114 atoms that repeats every 11.3 Å.", "In the compound the chemical potential of Y is at most its element's, and wherever it is lower, the vacancy costs less by as much.", "Only the neutral defect was calculated, though in a crystal with a gap a charged one may cost less.", "An element's sites are numbered in the order in which the structure lists them.", "The remaining notes are on the crystal's structure and ground state.", "r²SCAN can choose the wrong magnetic order, or give one to a crystal that really has none."], "caution": "Some of these results are doubtful; see the notes after them.", "structure": {"cell": {"a": 12.305, "b": 5.788, "c": 7.322, "beta": 107.5}, "sites": [["Y", "2a", 0, 0, 0], ["Y", "4i", 0.303, 0, 0.1401], ["Y", "4i", 0.3103, 0, 0.6714], ["Ru", "4h", 0, 0.2357, 0.5], ["O", "4i", -0.0001, 0, 0.3069], ["O", "4i", 0.4994, 0, 0.3182], ["O", "8j", 0.1534, 0.2509, 0.0746], ["O", "8j", 0.1637, 0.2581, 0.5825]], "relaxed_in": "r²SCAN", "starting_structure": "a calculated one from the Open Quantum Materials Database"}, "values": {"formation_energy_with_its_atom_put_in_its_element_eV": 12.71, "the_same_with_no_atom_moved_eV": 14.66, "element_as": "hcp Y (space group P6_3/mmc, ferromagnetic in r²SCAN, unlike the real metal; the moments lower that metal by about 40 meV per Y atom)", "change_of_net_moment_muB": 1.0}, "ground_state": {"method": "r²SCAN", "program": "dft", "energy_above_hull_meV_per_atom": 0, "magnetic_order": "antiferromagnetic"}, "notes_on_the_results": {"notes": ["Of the sites that DFT relaxed, the cheapest is Y3.", "Relaxing moves the nearest atoms: 7 O by 0.03 to 0.35 Å outwards.", "The crystal's gap in r²SCAN is 1.26 eV, and the vacancy leaves 6.0 empty states in it, about 0.6 eV above the valence band (from 0.2 to 0.9 eV in this cell). Further empty levels lie down to about 0.3 eV under the conduction band.", "Many real oxides, nitrides and halides trap a hole on one or two anions beside a cation's vacancy, and a functional without exact exchange tends to spread it. So such a vacancy's empty levels may lie much deeper in the gap, and nothing here shows that it is a shallow acceptor.", "A learned potential (PET-OMat) gave DFT its first guesses, and found no other low minimum by pushing the atoms around this vacancy. DFT also started from the undistorted crystal, and that gave the form that counts. 23 further starting structures for DFT had a new bond between two of the vacancy's anions, or one anion moved into the empty site. Those gave no clearly lower form. Also relaxed: Y3 from its first guess, 0.06 eV higher (its largest move is O's 0.37 Å); Y3 from a starting structure with an anion in the empty site, 0.12 eV higher (its largest move is O's 0.35 Å); Y1 from its first guess, 0.45 eV higher (its largest move is O's 0.37 Å); Y2 from a starting structure with an anion in the empty site, 0.49 eV higher; Y1 from a starting structure with an anion in the empty site, 0.50 eV higher; Y2 from a starting structure with an anion in the empty site, 0.51 eV higher; Y2 from its first guess, 0.54 eV higher; Y2 from a starting structure with bonded anions, 1.78 eV higher; Y1 from a starting structure with bonded anions, 1.88 eV higher; Y1 from a starting structure with bonded anions, 1.93 eV higher; Y1 from a starting structure with bonded anions, 2.04 eV higher; Y1 from a starting structure with bonded anions, 2.26 eV higher; and 7 more.", "The remaining notes are on the crystal's structure and ground state.", "Without a U, the gap in r²SCAN of a compound with moments on an open d shell can be several times too narrow.", "The ground state leaves out spin–orbit coupling, which is strong on Ru, and can change or remove the moments, and with them the order and any gap."]}, "run_times": {"this_property": ["The learned potential PET-OMat, relaxations of a supercell with a vacancy (113 atoms, 3 defect positions): 2.5 min on 16 vCPUs (AMD EPYC).", "r²SCAN relaxation in a fixed cell, 30 runs (4 k-points, spin-polarised): from 63 s (113 atoms, 7 steps) to 6.0 min (113 atoms, 21 steps) on 16 vCPUs (AMD EPYC), summing to 1.8 h.", "r²SCAN single point, 26 runs (spin-polarised): from 11 s (38 atoms, 12 k-points) to 2.9 min (113 atoms, 12 k-points) on 16 vCPUs (AMD EPYC), summing to 29 min.", "Together these used 37 vCPU-hours.", "Its runs, timed or not, include those on the perfect crystal, but not any shared ones behind its element's energy."]}}